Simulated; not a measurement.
{"formula": "CaAu2In3", "space_group": "Pmc2_1", "property": "optical response and colour of a metal", "method": {"name": "r²SCAN", "program": "dft", "known_error": "In our tests on 21 metals, its reflectance near 633 nm missed the measured one by 4 percentage points in the median, but by 19 to 28 in copper, TiN and AuAl₂, and in an earlier test by 38 in VN."}, "notes": ["The spectrum is that of independent particles, without local fields or spin–orbit coupling. The free electrons' damping isn't calculated, but taken as 0.1 eV. The transitions between bands are smeared by 0.1 eV, and their lifetimes, which would smooth peaks and dips, are left out.", "A reflectance is a flat surface's at normal incidence, and the colour is that of its mirror reflection in daylight. They and ε are means over polarisations. The film is free-standing and has that mean ε, and the sunlight is AM1.5G. The sphere is far smaller than the wavelength, and a value for a range is a mean over photon energy.", "r²SCAN puts the filled d bands of Au too high, so any transitions from them begin too low, in a true metal by some tenths of an eV.", "The lowest plasmon is taken as the first energy at which ε₁ rises through zero with an ε₂ under 2, or under 5 if that zero is sharp. The strongest peak of energy loss can lie far higher. Over 8 eV ε₁ often grazes zero, so the plasmon can be many eV wide, and another zero could have counted. Its energy hasn't been tested against measurement."], "values": {"unscreened_plasma_energy_of_free_electrons_eV": 4.33, "least_unscreened_plasma_energy_over_polarisations_eV": 3.01, "polarisation_of_plasmon_and_onset": "along a", "lowest_plasmon_eV": 11.14, "interband_onset_eV": null, "reflectance_percent": {"450 nm": 67, "550 nm": 69, "633 nm": 73, "650 nm": 73}, "permittivity_at_633_nm": {"ε1": -17, "ε2": 22}, "interband_ε2": {"0.5 eV": 111, "0.75 eV": 79, "1 eV": 65, "1.25 eV": 60, "1.5 eV": 35, "2 eV": 21, "3 eV": 11, "5 eV": 3.3}, "plasmonic_quality_−ε1/ε2_at_633_nm": 0.8, "colour_CIELAB": {"L*": 87, "a*": 1, "b*": 2, "C*": 2}, "sunlight_absorbed_by_an_opaque_piece_percent": 27, "daylight_through_a_10_nm_film_percent": 20, "width_of_hyperbolic_range_eV": 0.0, "absorption_of_a_small_sphere_in_water_um2_per_um3": {"400 to 700 nm": 13, "700 to 1350 nm": 2.7}, "mean_interband_ε2_from_800_to_2500_nm": 67}, "structure": {"cell": {"a": 4.345, "b": 8.368, "c": 7.605}, "sites": [["Ca", "2a", 0, 0.0855, 0], ["Au", "2a", 0, 0.388, 0.2296], ["Au", "2b", 0.5, 0.1228, 0.7113], ["In", "2a", 0, 0.3098, 0.6004], ["In", "2b", 0.5, 0.1922, 0.3307], ["In", "2b", 0.5, 0.4102, 0.9403]], "relaxed_in": "r²SCAN", "starting_structure": "a calculated one from the Alexandria database"}, "ground_state": {"method": "r²SCAN", "program": "dft", "energy_above_hull_meV_per_atom": 32, "magnetic_order": "none"}, "notes_on_the_results": {"notes": ["The free electrons' plasma energy is 4.33 eV (5.3 along a, 3.0 along b and 4.4 along c). The plasmon is given for light polarised along a, where the crystal conducts best. With the transitions between bands, the lowest plasmon lies at 11.14 eV, where that polarisation's ε₁ rises through zero and ε₂, with the free electrons' part, is 0.94.", "For light polarised along a, the ε₂ of the transitions between bands is already over 1 at 0.3 eV, the lowest energy that is looked at, so no onset is given. A clear window, in which it stays under 1 just above the plasmon, is looked for only where the plasmon lies under 5 eV.", "At 633 nm, depending on the polarisation, it reflects 74% along a, 72% along b and 72% along c, a contrast of 2 points.", "The absorption of a small sphere of it in water has no strong, clear peak between 0.5 and 5 eV, but rises to 144 μm² per μm³ by 5 eV. The sphere's plasmon needs ε₁ near −3.5 and a small ε₂.", "From 0.3 eV, the lowest energy that is looked at, to 0.54 eV, ε₁ is negative for one polarisation and positive for another, and that is the widest of several such stretches. But to count as hyperbolic it has to be larger in size than ε₂ in both, and no such range is 0.05 eV wide. Within that stretch it comes nearest at 0.32 eV, where ε is −187 + 160i along a, 70 + 148i along b and −81 + 149i along c."]}, "run_times": {"this_property": ["r²SCAN single point with independent-particle optics (12 atoms, 224 k-points, 112-point k-mesh for the optics, 177 bands, k·p interpolation between the k-points): 2.8 min on 4 vCPUs (AMD EPYC)."]}}